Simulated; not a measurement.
{"material": "amorphous Al₆₄Si₂₄Zr₁₂ oxide", "family": "amorphous high-κ oxides", "design": {"base": "Al", "second": "Zr", "second_percent": 12, "third": "Si", "third_percent": 24, "fourth": null, "fourth_percent": 0, "nitrogen": 0}, "nominal_atomic_percent": {"Al": 23.88, "O": 62.69, "Si": 8.96, "Zr": 4.48}, "method": "The learned potential PET-MAD-S 1.6 cooled 6 melts of about 100 atoms (starting temperature 3400 to 4200 K) at 76 to 93 K/ps, with its pressure corrected to DFT's, to 45% of their starting temperature, and then to 300 K in a few ps. r²SCAN+rVV10 then relaxed each glass's atoms and volume at 0 K. Springs kept the hot anions from pairing. So fast a quench leaves more disorder than a real glass has, and the composition may really crystallise or unmix. VASP then calculated the cells in r²SCAN+rVV10 at one k-point, without spin. A cell counts as relaxed if no force is over 0.15 eV/Å. A learned potential proposes how the ions follow a strain or a field, and directions in which it slides are pinned. That can leave one cell's modulus a fifth too high. The moduli are Voigt's averages, an upper bound. Neighbours are counted within 1.32 times the cation's usual distance to its three nearest anions, and their means are over the cations. The mean bond length averages each kind of bond's median. The formation energy is from the elements' crystals and molecules, whose runs had their own cutoff and k-meshes, with no correction. The electrons' responses are plain r²SCAN's. The spectrum is of independent electrons on a finer mesh, with the empty bands raised by HSE06's shift. Tauc's line is fitted where α is 30,000 to 200,000 per cm, and no gap is given where it ends well below the cells' lowest transitions. The index is at 633 nm, from ε∞ in a finite field, with that spectrum's dispersion.", "check_against_measurements": {"summary": "Against measurements on dense films and bulk glasses of oxides and oxynitrides, this method's mean error, and its root-mean-square error in a change, were: density 1% low and 5% (45 cases); Young's modulus 18% low and 21% (29 cases); index 1% high and 3% (34 cases); dielectric constant κ 3% low and 37% (76 cases); Tauc gap 13% low and 23% (31 cases, and 1 with no value). Over amorphous materials of all sorts, they were 1% high and 2% for 50 bond lengths, and 1% high and 13% for 53 coordination numbers. No formation energy or thermal conductivity was compared.", "properties": {"density": {"bar": "met", "least_change_taken_as_resolved": "12%"}, "Young's modulus": {"bar": "missed, with an error in a change of 21% (23% among films), against a bar of 11% and 64% for predicting no change", "least_change_taken_as_resolved": "26%"}, "refractive index": {"bar": "missed, with an error in a change of 4.1% among films, against a bar of 3.5% and 19% for predicting no change", "least_change_taken_as_resolved": "7%"}, "dielectric constant κ": {"bar": "missed, with an error in a change of 37% (45% among films), against a bar of 15% and 90% for predicting no change", "least_change_taken_as_resolved": "57%"}, "Tauc gap": {"bar": "missed, with an error in a change of 23%, against a bar of 9% and 39% for predicting no change", "least_change_taken_as_resolved": "26%"}, "mean bond length": {"bar": "missed, with an error in a change of 2.7% among films, against a bar of 2% and 22% for predicting no change", "least_change_taken_as_resolved": "4%"}, "mean coordination number": {"bar": "missed, with an error in a change of 13% (15% among films), against a bar of 10% and 69% for predicting no change", "least_change_taken_as_resolved": "17%"}}}, "density_g_per_cm3": {"mean": 3.257, "standard_error": 0.058, "cells": 6}, "youngs_modulus_gpa": {"mean": 124.493, "standard_error": 6.272, "cells": 6}, "refractive_index": {"mean": 1.683, "standard_error": 0.013, "cells": 4}, "static_dielectric_constant": {"mean": 8.121, "standard_error": 0.328, "cells": 4}, "tauc_gap_ev": {"mean": 5.698, "standard_error": 0.044, "cells": 4}, "mean_coordination": {"mean": 4.6, "standard_error": 0.048, "cells": 6}, "mean_bond_length_angstrom": {"mean": 1.819, "standard_error": 0.004, "cells": 6}, "formation_energy_ev_per_atom": {"mean": -3.186, "standard_error": 0.004, "cells": 6}, "reuss_lower_bound_on_youngs_modulus_gpa": 114.153, "neighbours": {"Al": {"O": {"number": 4.549, "median_distance_angstrom": 1.806}}, "O": {"Al": {"number": 1.733, "median_distance_angstrom": 1.806}, "Si": {"number": 0.579, "median_distance_angstrom": 1.633}, "Zr": {"number": 0.426, "median_distance_angstrom": 2.123}}, "Si": {"O": {"number": 4.056, "median_distance_angstrom": 1.633}}, "Zr": {"O": {"number": 5.963, "median_distance_angstrom": 2.123}}}, "spectrum": {"note": "Near and below the gap it includes the defect states that so fast a quench leaves.", "photon_energy_ev": [4.7, 5.2, 5.7, 6.2, 6.7, 7.2, 7.7, 8.2, 8.7], "epsilon_2": [0.0, 0.0, 0.021, 0.124, 0.366, 0.83, 1.182, 1.391, 1.54]}, "notes_on_the_results": {"remarks": ["HSE06's highest filled and lowest empty levels at Γ, which may be a defect's, lie 5.54, 5.54, 5.25, 5.40 eV apart in the cells. It puts the six levels on each side of the gap 1.23 eV further apart, on average, than r²SCAN does.", "Tauc's line is fitted to the cells' mean r²SCAN spectrum of independent electrons, raised by that much, where α is 30,000 to 200,000 cm⁻¹. α first reaches 10,000 cm⁻¹ at 6.05 eV and 100,000 cm⁻¹ at 6.90 eV.", "The cells' own indices are 1.666, 1.720, 1.665, 1.680, and those cells' mean density is 3.198 g/cm³."]}, "run_times": ["melt and quench on the learned potential PET-MAD-S 1.6 (with VASP's single points, to correct its pressure), 6 runs (99 to 102 atoms): 3,832 to 7,801 s each on 4 vCPUs (AMD EPYC, Intel Xeon).", "r²SCAN+rVV10 relaxation in VASP, 6 runs (99 to 102 atoms): 264 to 394 s each on 16 vCPUs (AMD EPYC, Intel Xeon).", "r²SCAN response to a field in VASP, 4 runs (99 to 102 atoms): 1,006 to 1,600 s each on 16 vCPUs (AMD EPYC, Intel Xeon).", "r²SCAN+rVV10 force constants in VASP, 4 runs (99 to 102 atoms): 396 to 691 s each on 16 vCPUs (AMD EPYC, Intel Xeon).", "r²SCAN+rVV10 elastic constants in VASP, 6 runs (99 to 102 atoms): 562 to 1,299 s each on 16 vCPUs (AMD EPYC, Intel Xeon).", "HSE06 levels in VASP, 4 runs (99 to 102 atoms): 119 to 196 s each on 16 vCPUs (AMD EPYC).", "r²SCAN optical spectrum in VASP, 4 runs (99 to 102 atoms): 531 to 594 s each on 16 vCPUs (AMD EPYC, Intel Xeon)."]}